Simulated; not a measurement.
{"formula": "TaRhIrAl", "space_group": "I-4m2", "property": "Bader charges", "method": {"name": "r²SCAN, with Bader's analysis of the density", "program": "our DFT code", "known_error": "In our tests on over 100 crystals, our DFT code's and VASP's mean charges of an element differed by 0.01 e in the median, and by about 0.3 e at most, in perchlorates, where our DFT code's match a calculation with all the electrons."}, "notes": ["A Bader charge is not an oxidation state: in a salt it's usually smaller, and in an alloy it also counts how the atoms share the space.", "Our own script averages the atoms' charges, and gives any maximum of the density on a bond between two like atoms of a non-metal or metalloid to those atoms.", "Electrons between the atoms, as in an electride, count as an atom's unless the density has a maximum there.", "The values leave out spin–orbit coupling."], "values": {"mean_charges_e": {"Ta": 1.5, "Rh": -1.21, "Ir": -2.15, "Al": 1.86}, "mean_basin_volumes_Å3": {"Ta": 12.5, "Rh": 18.1, "Ir": 22.7, "Al": 6.0}}, "structure": {"cell": {"a": 4.053, "c": 7.232}, "sites": [["Ta", "2a", 0, 0, 0], ["Rh", "2c", 0, 0.5, 0.25], ["Ir", "2d", 0, 0.5, 0.75], ["Al", "2b", 0, 0, 0.5]], "relaxed_in": "r²SCAN", "starting_structure": "a calculated one from the Alexandria database"}, "ground_state": {"method": "r²SCAN", "program": "our DFT code", "energy_above_hull_meV_per_atom": 65, "magnetic_order": "none"}, "run_times": {"this_property": ["Our DFT code, r²SCAN single point with Bader charges (4 atoms, 3,456 k-points): 28 s on 4 vCPUs (Intel Xeon)."]}}